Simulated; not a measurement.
{"formula": "Y2O3", "space_group": "P2_1/m", "property": "band gap", "method": {"name": "HSE06, without phonons or spin–orbit coupling, but for the values that name the coupling", "program": "dft", "known_error": "In our tests on crystals other than halides to which it gave 4 to 6 eV, HSE06 missed 14 measured band gaps by 0.4 eV on average, nearly always too narrow, and 28 edges of absorption by as much, either way."}, "caution": "The crystal's structure or ground state is in some doubt; see the notes after the results.", "structure": {"cell": {"a": 8.542, "b": 3.472, "c": 14.324, "beta": 98.76}, "sites": [["Y", "2e", 0.0051, 0.25, 0.1075], ["Y", "2e", 0.3169, 0.25, 0.492], ["Y", "2e", 0.3191, 0.25, 0.7845], ["Y", "2e", 0.3681, 0.25, 0.0634], ["Y", "2e", 0.6796, 0.25, 0.7192], ["Y", "2e", 0.9554, 0.25, 0.384], ["O", "2e", 0.1264, 0.25, 0.9644], ["O", "2e", 0.1805, 0.25, 0.3147], ["O", "2e", 0.2174, 0.25, 0.6306], ["O", "2e", 0.4678, 0.25, 0.9265], ["O", "2e", 0.4861, 0.25, 0.2286], ["O", "2e", 0.5627, 0.25, 0.571], ["O", "2e", 0.7981, 0.25, 0.8712], ["O", "2e", 0.8454, 0.25, 0.2166], ["O", "2e", 0.8796, 0.25, 0.5315]], "relaxed_in": "r²SCAN", "starting_structure": "a calculated one from the Alexandria database"}, "values": {"band_gap_eV": 5.22, "gap_type": "direct", "valence_top_at": "Γ", "conduction_bottom_at": "Γ", "least_direct_gap_eV": 5.22, "band_gap_with_spin_orbit_eV": 5.22}, "measured": ["Measured on Y2O3 (Ia-3): band gap 5.6 eV (approximate).", "Measured on Y2O3 (Ia-3): band gap 5.5 eV.", "Measured on Y2O3 (cubic, Ia-3): band gap 5.6 eV.", "Measured on Y2O3 (Ia-3): optical gap 5.61 eV (polycrystal, Tauc analysis of the UV absorption edge)."], "ground_state": {"method": "r²SCAN", "program": "dft", "energy_above_hull_meV_per_atom": 41, "band_gap_eV": 4.19, "magnetic_order": "none"}, "notes_on_the_results": {"notes": ["Spin–orbit coupling doesn't change the gap in r²SCAN on this structure, and so is taken not to change HSE06's.", "The remaining notes are on the crystal's structure and ground state.", "The crystal lies 41 meV per atom above another structure of this formula, a measured one (COD 1513300) in space group Ia-3."]}, "run_times": {"this_property": ["HSE06 single point with band energies (30 atoms, 18 k-points, bands at 6 k-points): 31 s on 16 vCPUs (AMD EPYC).", "r²SCAN+SOC single point with band energies (30 atoms, 24 k-points, with a search for the band edges over many further k-points): 21 s on 16 vCPUs (AMD EPYC).", "Together these used 14 vCPU-minutes.", "Of these, the runs added for a study of the band edges with spin–orbit coupling (methods run: r²SCAN+SOC) used 5.6 vCPU-minutes.", "A calculation may also rest on runs that weren't added for it."]}}